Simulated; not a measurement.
{"formula": "Cu2MgO4", "space_group": "I4_1/a", "property": "point defect", "of": {"defect": "interstitial H"}, "method": {"name": "HSE06 supercell at one k-point, with the atoms held where r²SCAN left them after a search in PBEsol, and corrected for its size", "program": "VASP 6.6.1, with our DFT code for the band gap and the permittivities, and pydefect 0.10.1 for the correction", "known_error": "Hydrogen's levels were 0.09 eV from measured ones on average in eight semiconductors."}, "notes": ["Charges from +1 to −1 were calculated, in a supercell of 84 atoms whose images lie 9.7 Å apart. There, at one mean-value k-point, away from Γ, VASP relaxed nine defect structures with PBEsol, and then, with r²SCAN, the best at each charge that the defect held. A relaxation stops, often at its first step in the second functional, once it is predicted to gain under 4 meV more in the first or 8 meV in the second, and that gain is counted. One that runs out of steps may have up to 50 meV left. The size correction (after Kumagai and Oba) uses a static permittivity of 11 to 24 by axis.", "Only its likeliest places were calculated, so a lower one may have been missed. Only the nearest neighbours are listed, so longer bonds may be left out.", "The remaining notes are on the crystal's structure and ground state.", "In our tests on oxides and fluorides of Cu or Ag that is beyond divalent, the gap in r²SCAN was typically 45 to 65% narrower than HSE06's, which may itself be too wide."], "caution": "Some of these results are doubtful; see the notes after them.", "values": {"host_band_gap_eV": 2.12, "stable_charges": [1, 0], "transition_levels": [{"charges": "+1/0", "above_valence_band_eV": null, "below_conduction_band_eV": null}]}, "structure": {"origin_choice": 2, "cell": {"a": 5.368, "c": 9.313}, "sites": [["Cu", "8c", 0, 0, 0], ["Mg", "4b", 0, 0.25, 0.625], ["O", "16f", 0.1569, 0.0468, 0.8272]], "relaxed_in": "r²SCAN", "starting_structure": "a calculated one from the Alexandria database"}, "ground_state": {"method": "r²SCAN", "program": "our DFT code", "energy_above_hull_meV_per_atom": 12, "magnetic_order": "none"}, "notes_on_the_results": {"notes": ["VASP then ran HSE06 on two of the defect's structures and on the perfect cell, with the atoms held. Those are the states that were stable in r²SCAN or might become so, and the hybrid hasn't tested any other charge. The valence-band top is the perfect cell's highest level, moved by r²SCAN's step from its k-point to the true top, and the gap of 2.1 eV is HSE06's by our DFT code.", "A carrier is widely spread in the hybrid. In so small a cell its exchange with itself and the size correction then make its level too deep, so that isn't settled.", "As the Fermi level rises through the gap, the defect's charge goes from +1 to 0. (+1/0) isn't settled, and came out 1.68 eV above the valence-band top and 0.44 eV below the conduction-band bottom. No negative state was found to be stable in the gap.", "Counting from the valence-band top, the study from r²SCAN's energies, in the same gap, has (+1/0) shallow, about 0.12 eV from the conduction-band bottom by a hydrogen-like model.", "At a charge of +1, it has 1 O at 1.02 Å. At a charge of 0, with one unpaired electron and 52% of the atoms' spin on one Cu, it has 1 O at 1.04 Å.", "At a charge of 0, HSE06 leaves a force of 1.5 eV/Å, net of any in the perfect cell, on an atom, so that state might gain up to some tenths of an eV by relaxing. At a charge of 0 a carrier has a wide orbital, which in so small a cell gains up to 0.16 eV too much by exchange with itself, so it may be bound that much less."]}, "run_times": {"this_property": ["Our DFT code, r²SCAN single point (14 atoms, 75 k-points): 3 s on 4 vCPUs (AMD EPYC).", "Our DFT code, HSE06 single point with band energies (14 atoms, 5×5×5 k-mesh, bands at 1 k-point): 47 s on 16 vCPUs (Intel Xeon).", "Our DFT code, r²SCAN single point with band energies (14 atoms, 128 k-points, bands at 4 k-points): 4 s on 4 vCPUs (AMD EPYC).", "Our DFT code, r²SCAN DFPT Γ-point phonons, permittivity and Born charges with their ground state (14 atoms, 6×6×6 k-mesh, further k-points of its own for the field's response): 47 s on 16 vCPUs (AMD EPYC).", "pydefect, finite-size charge corrections, 11 runs: 2 to 3 s each on 4 vCPUs, summing to 29 s.", "Its runs, timed or not, include those on the perfect crystal, and the semilocal search for the defect's structures."]}}